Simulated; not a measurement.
{"formula": "SrPdPt2Si2", "space_group": "P-3m1", "property": "electric field gradients and quadrupole couplings", "method": {"name": "r²SCAN", "program": "our DFT code", "known_error": "These runs use's own PAW data, which differ from the ground state's."}, "notes": ["The gradients are for atoms at rest. Vzz is the tensor's principal value of largest size. A coupling is the size of eQVzz/h, for the isotope's tabulated quadrupole moment Q (Stone, IAEA, INDC(NDS)-0833, 2021).", "Spin–orbit coupling is left out, which can move the gradients at and beside Pt. In our tests it moved some heavy elements' by next to nothing, and Bi's in Bi₂Se₃ by over half.", "We haven't compared a gradient at Pt with measurement, so the known error doesn't cover it."], "caution": "Some of these results are doubtful; see the notes after them.", "structure": {"cell": {"a": 4.184, "c": 7.332}, "sites": [["Sr", "1a", 0, 0, 0], ["Pd", "1b", 0, 0, 0.5], ["Pt", "2d", "1/3", "2/3", 0.3157], ["Si", "2d", "1/3", "2/3", 0.6727]], "relaxed_in": "r²SCAN", "starting_structure": "a calculated one from the Alexandria database"}, "values": {"sites": {"Sr": {"Vzz_1e21_V_per_m2": -3.22, "asymmetry": 0.0, "isotope": "87Sr", "quadrupole_coupling_size_MHz": 23.7, "highest_NQR_line_MHz": 3.96}, "Pd": {"Vzz_1e21_V_per_m2": 2.33, "asymmetry": 0.0, "isotope": "105Pd", "quadrupole_coupling_size_MHz": 37.2, "highest_NQR_line_MHz": 11.2}, "Pt": {"Vzz_1e21_V_per_m2": 5.57, "asymmetry": 0.0, "Vzz_axis": "along c (towards a neighbouring Si)"}, "Si": {"Vzz_1e21_V_per_m2": 3.65, "asymmetry": 0.0}}}, "ground_state": {"method": "r²SCAN", "program": "our DFT code", "energy_above_hull_meV_per_atom": 33, "magnetic_order": "none"}, "notes_on_the_results": {"notes": ["By Löwdin's projections in our DFT code, Pt's d orbitals hold 8.97 electrons, and dxy + dx²−y² − (dxz + dyz)/2 − dz² is −0.11, with z along the axis of Vzz. These counts move charge from anions to cations, so they compare only between sites with like neighbours, and to about 0.03 electron. A positive imbalance makes Vzz more positive, but uneven p orbitals, which aren't counted, often outweigh it.", "The gradient at Pd and Pt is what is left of large parts that cancel. In our repeats of gradients over 0.3 × 10²¹ V/m² that passed our other checks, our DFT code's and VASP's sizes differed by over a quarter at 3 of 36 sites of Pd.", "At Sr, Pd and Si, a coarser mesh of k-points may change the gradient by up to a quarter, or by 0.04 × 10²¹ V/m² where it is small."]}, "run_times": {"this_property": ["Our DFT code, r²SCAN single point with electric field gradients (6 atoms, 4,400 k-points): 79 s on 4 vCPUs (Intel Xeon).", "Our DFT code, r²SCAN single point with electric field gradients on a coarser k-mesh as a check (6 atoms, 2,025 k-points): 33 s on 4 vCPUs (Intel Xeon).", "Our DFT code, r²SCAN single point (6 atoms, 972 k-points): 20 s on 4 vCPUs (AMD EPYC).", "Together these used 8.8 vCPU-minutes."]}}